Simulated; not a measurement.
{"formula": "Na4CuAuP2", "space_group": "C2/m", "property": "Mössbauer parameters", "of": {"nucleus": "197Au"}, "method": {"name": "r²SCAN", "program": "dft", "known_error": "Those of linear gold(I) were 11 to 38% too small, and those of square-planar gold(III) up to 1.9 mm/s off, most of all where the measured one is near zero."}, "notes": ["Spin–orbit coupling is left out, which can move the gradients at and beside Au. In our tests it moved some heavy elements' by next to nothing, and Bi's in Bi₂Se₃ by over half.", "The line was fitted to shifts from −1.47 to +2.45 mm/s, so one outside that range may be further off."], "structure": {"cell": {"a": 6.937, "b": 8.636, "c": 5.398, "beta": 91.29}, "sites": [["Na", "8j", 0.1442, 0.3247, 0.2511], ["Cu", "2a", 0, 0, 0], ["Au", "2c", 0, 0, 0.5], ["P", "4i", 0.271, 0, 0.2311]], "relaxed_in": "r²SCAN", "starting_structure": "a calculated one from the Open Quantum Materials Database"}, "values": {"sites": {"Au": {"isomer_shift_mm_per_s": null, "quadrupole_splitting_mm_per_s": -5.96, "Vzz_1e21_V_per_m2": -55.2, "asymmetry": 0.33, "Vzz_axis": "towards a neighbouring P"}}}, "ground_state": {"method": "r²SCAN", "program": "dft", "energy_above_hull_meV_per_atom": 0, "magnetic_order": "none"}, "notes_on_the_results": {"notes": ["The parameters are for atoms at rest. Velocities are for the γ ray of 77.3 keV. The splitting has the sign of eQVzz, for the ground level's tabulated quadrupole moment Q of +547 mb (Stone, IAEA, INDC(NDS)-0833, 2021).", "At Au the isomer shift comes out as +3.87 mm/s.", "By Löwdin's projections in the DFT code, Au's d orbitals hold 9.71 electrons, and dxy + dx²−y² − (dxz + dyz)/2 − dz² is +0.19, with z along the axis of Vzz. These counts move charge from anions to cations, so they compare only between sites with like neighbours, and to about 0.03 electron. A positive imbalance makes Vzz more positive, but uneven p orbitals, which aren't counted, often outweigh it.", "The isomer shift is against a source in Pt, from the density at the nucleus by a straight line that is fitted to the measured shifts of 12 sites. It misses those by nearly a fifth of their range, so the shift isn't given as a value.", "The remaining notes are on the crystal's structure and ground state.", "At its size, the gap in r²SCAN is typically 20 to 40% too narrow, by our tests, and can be under half the real one."]}, "run_times": {"this_property": ["r²SCAN single point with electric field gradients (8 atoms, 240 k-points): 21 s on 4 vCPUs (Intel Xeon).", "r²SCAN single point (8 atoms, 240 k-points): 25 s on 4 vCPUs (Intel Xeon).", "Together these used 3.1 vCPU-minutes."]}}